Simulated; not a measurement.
{"formula": "Pb2(SeO4)F2", "space_group": "C2/c", "property": "Seebeck coefficient against doping and temperature", "of": {"carriers": "electrons"}, "method": {"name": "Boltzmann equation at a constant relaxation time, on r²SCAN's bands with spin–orbit coupling", "program": "The DFT code and BoltzTraP2 26.3.1", "known_error": "In our only tests with gaps over 1 eV in r²SCAN, on three oxides and TiCoSb, whose gaps reach 2.2 eV, it fell short of all 14 measured coefficients, typically by a third. Our checks add no k-points between the lines that a note describes, so a value can occasionally be off by several times what they show, above all where many bands cross near an edge, as in a supercell."}, "notes": ["Each mass is that of one parabolic band with as many electrons and the same conductivity or Seebeck coefficient.", "The values without an axis are for grains of all orientations side by side. In so low a symmetry the axes are the conductivity's principal ones, which are found anew at each doping and temperature.", "While one sign of carrier conducts, the coefficient depends on how the relaxation time changes with energy, and not on its length. The second set of values has scattering in proportion to the density of states, which in doped crystals missed measurements by more, nearly always falling short, and sometimes had the wrong sign.", "Doping only moves the Fermi level in the static crystal's bands, which is crude at 10²¹ per cm³. Phonon drag and polarons are left out, and whether the crystal can be so doped or so heated isn't calculated.", "The remaining notes are on the crystal's structure and ground state.", "The gap in r²SCAN is typically 20 to 30% too narrow, by our tests.", "With spin–orbit coupling a gap in r²SCAN is usually too narrow, so it needn't be nearer the real one than the gap without."], "structure": {"cell": {"a": 14.172, "b": 4.613, "c": 8.825, "beta": 108.74}, "sites": [["Pb", "8f", 0.1606, 0.0108, 0.0781], ["Se", "4e", 0, 0.4592, 0.25], ["O", "8f", 0.0072, 0.2448, 0.4043], ["O", "8f", 0.1016, 0.3431, 0.7922], ["F", "8f", 0.2472, 0.4508, 0.6198]], "relaxed_in": "r²SCAN", "starting_structure": "a calculated one from the Open Quantum Materials Database"}, "values": {"net_doping_per_cm3": [1e+18, 1e+19, 1e+20, 1e+21], "seebeck_coefficient_microvolt_per_K": {"300 K": [-571, -374, -192, -86], "600 K": [-690, -493, -300, -133], "900 K": [-744, -546, -349, -162]}, "seebeck_coefficient_with_scattering_by_density_of_states_microvolt_per_K": {"300 K": [-510, -313, -126, -26], "600 K": [-605, -408, -215, -72], "900 K": [-671, -473, -278, -111]}, "seebeck_coefficient_by_axis_microvolt_per_K": {"best conducting": {"300 K": [-580, -384, -201, -85], "600 K": [-695, -497, -304, -131], "900 K": [-743, -545, -348, -158]}, "second": {"300 K": [-554, -357, -172, -71], "600 K": [-663, -466, -273, -113], "900 K": [-720, -522, -326, -143]}, "third": {"300 K": [-619, -423, -244, -124], "600 K": [-756, -558, -362, -173], "900 K": [-798, -599, -401, -203]}}, "conductivity_over_relaxation_time_1e18_per_ohm_m_s": {"300 K": [0.022, 0.22, 2.1, 18], "600 K": [0.019, 0.19, 1.8, 16], "900 K": [0.016, 0.16, 1.5, 14]}, "conductivity_over_relaxation_time_by_axis_1e18_per_ohm_m_s": {"best conducting": {"300 K": [0.033, 0.33, 3.2, 29], "600 K": [0.029, 0.29, 2.9, 25], "900 K": [0.025, 0.25, 2.4, 22]}, "second": {"300 K": [0.029, 0.29, 2.7, 16], "600 K": [0.02, 0.2, 1.9, 14], "900 K": [0.015, 0.15, 1.5, 12]}, "third": {"300 K": [0.0046, 0.046, 0.5, 7.6], "600 K": [0.0064, 0.064, 0.66, 7.7], "900 K": [0.0071, 0.071, 0.71, 7.5]}}, "fermi_level_above_the_conduction_band_bottom_eV": {"300 K": [-0.11, -0.05, 0.02, 0.15], "600 K": [-0.28, -0.16, -0.04, 0.12], "900 K": [-0.48, -0.3, -0.12, 0.09]}, "conductivity_mass_in_electron_masses": {"300 K": [1.3, 1.3, 1.3, 1.6], "600 K": [1.5, 1.5, 1.6, 1.8], "900 K": [1.8, 1.8, 1.8, 2.1]}, "seebeck_mass_in_electron_masses": {"300 K": [1.8, 1.8, 1.9, 3.0], "600 K": [2.3, 2.3, 2.4, 2.6], "900 K": [2.3, 2.3, 2.3, 2.3]}, "highest_power_factor_over_relaxation_time_1e10_W_per_m_K2_s": {"300 K": 13, "600 K": 28, "900 K": 36}, "doping_at_that_power_factor_per_cm3": {"300 K": 1e+21, "600 K": 8e+20, "900 K": 8e+20}, "seebeck_coefficient_at_that_power_factor_microvolt_per_K": {"300 K": -88, "600 K": -151, "900 K": -177}, "with_a_coefficient_of_at_least_100_microvolt_per_K": {"highest_power_factor_over_relaxation_time_1e10_W_per_m_K2_s": {"300 K": 13}, "doping_at_that_power_factor_per_cm3": {"300 K": 7e+20}, "seebeck_coefficient_at_that_power_factor_microvolt_per_K": {"300 K": -100}}, "gap_of_these_bands_eV": 3.5}, "ground_state": {"method": "r²SCAN", "program": "dft", "energy_above_hull_meV_per_atom": 0, "magnetic_order": "none"}, "notes_on_the_results": {"notes": ["The bands have a gap of 3.50 eV, against a gap of 3.72 eV without spin–orbit coupling.", "Within 0.3 eV of their bottom, the conduction bands have minima at the zone-boundary point k = (1, 0, 0) (one valley). Here k is in the reciprocal axes of the conventional cell. Valleys with a barrier of under 15 meV between them count as one. Where two bands cross, the interpolation can make the crossing look like a valley.", "The sums count the calculated bands' states within 1.2 eV of the band edges, with BoltzTraP2's limit on the Fermi function's argument (fd._FD_XMAX) set to 60. For the second set, our script finds the mean squared velocity at each energy in bins of 0.005 meV, on up to eight randomly shifted k-meshes.", "BoltzTraP2 interpolated the bands from 2,504 k-points that symmetry leaves distinct, and misses further points near the edges by about 1 meV. The crystal's lattice planes lie up to 8.4 Å apart, so each k-point near a band edge was put on a line of 16 across the zone, at right angles to those planes. As a check, the sums were repeated with lines of half as many, and with a Fourier series that is smoother from one line to the next, each time with other random shifts. That changes the given tables of Seebeck coefficients and conductivities by 1% or less, with a coefficient's size taken as at least 86 μV/K and at most 500.", "The highest power factor is sought among the dopings of 10¹⁷ to 10²¹ per cm³ that give the coefficient the carriers' own sign, and leave the Fermi level within 0.5 eV of the gap. At 300 K its coefficient is under 100 μV/K in size, so the carriers' own conduction of heat would leave a poor thermoelectric."]}, "run_times": {"this_property": ["r²SCAN+SOC single point with band energies, 3 runs (18 atoms, 36 k-points): from 17 s (bands at 13 k-points) to 2.4 min (bands at 236 k-points) on 16 vCPUs (Intel Xeon), summing to 3.5 min.", "r²SCAN+SOC single point with band energies, 10 runs (18 atoms, 36 k-points): from 66 s to 3.1 min (both of those: bands at 225 k-points) on 16 vCPUs (Intel Xeon), summing to 21 min.", "BoltzTraP2, band interpolation and Boltzmann transport, 3 runs (18 atoms, 9 bands): from 23 s (1,264 irreducible k-points) to 49 s (2,504 irreducible k-points) on 4 vCPUs (AMD EPYC), summing to 2.0 min.", "BoltzTraP2, band interpolation and search for valleys (18 atoms, 9 bands, 255 irreducible k-points): 2 s on 4 vCPUs (AMD EPYC).", "Together these used 6.7 vCPU-hours."]}}